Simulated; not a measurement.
{"formula": "Cr2Ni9Al", "space_group": "P4/mmm", "property": "electric field gradients and quadrupole couplings", "method": {"name": "r²SCAN", "program": "our DFT code", "known_error": "In our tests on 74 crystals, none a known magnet or with a U, 83 quadrupole couplings lay typically 10% from the measured ones, but small ones can be far off, and in four salts with nearly degenerate d orbitals Fe's Mössbauer splittings were mostly 1.6 to 3 times too large."}, "notes": ["The gradients are for atoms at rest. Vzz is the tensor's principal value of largest size. A coupling is the size of eQVzz/h, for the isotope's tabulated quadrupole moment Q (Stone, IAEA, INDC(NDS)-0833, 2021). A site's number counts its element's sites in the structure's order.", "The gradient at Ni1, Ni2, Ni3 and Ni4 is less sure than the known error says. In our repeats of gradients over 0.3 × 10²¹ V/m² that passed our other checks, our DFT code's and VASP's sizes differed by over a quarter at 17 of 48 sites of Ni and 12 of 44 of Ir, against 4% of all others.", "The gradients are those of the magnetic state, whose order, uneven filling of the orbitals or slight distortion can give a site a gradient or an asymmetry that the structure's symmetry forbids. Where it makes a site's atoms differ, the largest is given. An NQR line leaves out the hyperfine field of that order, which would split it.", "The remaining notes are on the crystal's structure and ground state.", "r²SCAN puts the magnetic metals Cr, Fe and Co too low in energy beside many of their compounds, so one that has been made can seem unstable, most of all where that element is among its competing phases.", "r²SCAN can give a metal moments that are too large, or that the real one lacks, and can choose the wrong order."], "caution": "Some of these results are doubtful; see the notes after them.", "values": {"sites": {"Cr": {"Vzz_1e21_V_per_m2": 0.46, "asymmetry": 0.0, "isotope": "53Cr", "quadrupole_coupling_size_MHz": 1.68, "highest_NQR_line_MHz": 0.84}, "Ni1": {"Vzz_1e21_V_per_m2": -1.09, "asymmetry": 0.0, "isotope": "61Ni", "quadrupole_coupling_size_MHz": 4.26, "highest_NQR_line_MHz": 2.13}, "Ni2": {"Vzz_1e21_V_per_m2": -2.15, "asymmetry": 0.74, "isotope": "61Ni", "quadrupole_coupling_size_MHz": 8.4, "highest_NQR_line_MHz": 4.57}, "Ni3": {"Vzz_1e21_V_per_m2": -3.09, "asymmetry": 0.0, "isotope": "61Ni", "quadrupole_coupling_size_MHz": 12.1, "highest_NQR_line_MHz": 6.06}, "Ni4": {"Vzz_1e21_V_per_m2": -1.77, "asymmetry": 0.13, "isotope": "61Ni", "quadrupole_coupling_size_MHz": 6.94, "highest_NQR_line_MHz": 3.48}, "Al": {"Vzz_1e21_V_per_m2": -0.07, "asymmetry": 0.0, "Vzz_axis": "along c", "isotope": "27Al", "quadrupole_coupling_size_MHz": 0.248, "highest_NQR_line_MHz": 0.074}}}, "structure": {"cell": {"a": 3.52, "c": 10.617}, "sites": [["Cr", "2g", 0, 0, 0.3329], ["Ni", "1c", 0.5, 0.5, 0], ["Ni", "2e", 0, 0.5, 0.5], ["Ni", "2h", 0.5, 0.5, 0.332], ["Ni", "4i", 0, 0.5, 0.1665], ["Al", "1a", 0, 0, 0]], "relaxed_in": "r²SCAN", "starting_structure": "a calculated one from the Alexandria database"}, "ground_state": {"method": "r²SCAN", "program": "our DFT code", "energy_above_hull_meV_per_atom": 16, "magnetic_order": "ferrimagnetic"}, "notes_on_the_results": {"notes": ["At Al, a coarser mesh of k-points changes the gradient by 10%.", "By Löwdin's projections, Al's p orbital along the axis of Vzz holds 0.90 electrons, and the two across it 0.85 each on average. These counts move charge from anions to cations, so they compare only between sites with like neighbours, and to about 0.03 electron. In our tests an imbalance of under 0.2 electron followed the gradient poorly.", "At Cr, Ni1, Ni2, Ni3 and Ni4, a coarser mesh of k-points may change the gradient by up to a quarter, or by 0.04 × 10²¹ V/m² where it is small."]}, "run_times": {"this_property": ["Our DFT code, r²SCAN single point with electric field gradients, 2 runs (12 atoms, spin-polarised): 45 s (726 k-points) and 66 s (1,352 k-points) on 16 vCPUs (AMD EPYC).", "Our DFT code, r²SCAN single point (12 atoms, 800 k-points, spin-polarised): 68 s on 16 vCPUs (AMD EPYC).", "Together these used 48 vCPU-minutes."]}}